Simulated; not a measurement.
{"formula": "BaSrSn", "space_group": "Pnma", "property": "band gap under pressure", "method": {"name": "r²SCAN, from cells of slightly less and more volume with the shape and atoms relaxed, at 0 K", "program": "dft", "known_error": "In our tests of r²SCAN on nine mostly stiff crystals without moments, the gap's dE/d ln V was on average 1.0 eV from the measured one and its dE/dP 7 meV per GPa, though a soft crystal's error per GPa can be many times that."}, "notes": ["The slopes leave out spin–orbit coupling, which can change them."], "caution": "The crystal's structure or ground state is in some doubt; see the notes after the results.", "structure": {"cell": {"a": 8.239, "b": 5.645, "c": 10.618}, "sites": [["Ba", "4c", 0.1676, 0.25, 0.0782], ["Sr", "4c", 0.0168, 0.25, 0.6801], ["Sn", "4c", 0.2336, 0.25, 0.3985]], "relaxed_in": "r²SCAN", "starting_structure": "a calculated one from the Open Quantum Materials Database"}, "values": {"gap_slope_with_pressure_meV_per_GPa": -277, "gap_slope_with_log_volume_eV": 4.92, "least_direct_gap_slope_with_log_volume_eV": 4.62, "hydrostatic_bulk_modulus_GPa": 17.8}, "ground_state": {"method": "r²SCAN", "program": "dft", "energy_above_hull_meV_per_atom": 73, "band_gap_eV": 0.32, "band_gap_with_spin_orbit_eV": 0.31, "magnetic_order": "none"}, "notes_on_the_results": {"notes": ["With 1% less and more volume (steps of 0.01 in ln V), and the shape and atoms relaxed, the pressure changes by +0.18 and −0.18 GPa, which is a bulk modulus of 17.8 GPa. Each 1% of volume changes a by 0.77%, b by 0.02% and c by 0.21%.", "The r²SCAN gap changes by −51 meV when squeezed and by +48 meV when stretched, so dE/d ln V is 4.92 eV and dE/dP is −276.6 meV per GPa.", "The least direct gap changes by −47 meV when squeezed and by +46 meV when stretched, so its dE/d ln V is 4.62 eV and its dE/dP is −259.4 meV per GPa.", "The remaining notes are on the crystal's structure and ground state.", "The crystal lies 73 meV per atom above another structure of this formula, one built by analogy with a form of BaCaSn, in space group Pnma too but with its atoms arranged differently.", "In r²SCAN, a gap as narrow as this crystal's is often half the real one, or less."]}, "run_times": {"this_property": ["r²SCAN relaxation in a fixed cell, 8 runs (12 atoms, 90 k-points): from 10 s (1 step) to 26 s (4 steps) on 16 vCPUs (AMD EPYC), summing to 2.2 min.", "r²SCAN single point with band energies, 3 runs (12 atoms, bands at 55 k-points): from 13 s to 15 s (both of those: 48 k-points) on 16 vCPUs (AMD EPYC), summing to 41 s.", "Together these used 47 vCPU-minutes."]}}